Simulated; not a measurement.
{"formula": "Hf4C2BiP", "space_group": "P-6m2", "property": "electric field gradients and quadrupole couplings", "method": {"name": "r²SCAN", "program": "dft", "known_error": "In our tests on 74 crystals, 83 quadrupole couplings of various elements lay typically 10% from the measured ones, and within 25% four times in five, though small ones can be far off."}, "notes": ["The gradients are for atoms at rest. Vzz is the tensor's principal value of largest size. A coupling is the size of eQVzz/h, for the isotope's tabulated quadrupole moment Q (Stone, IAEA, INDC(NDS)-0833, 2021, and for Bi arXiv:2503.19488). A site's number counts its element's sites in the structure's order. The gradients are calculated with harder PAW data than usual, which can change the gradients at elements other than Bi by about a tenth.", "Spin–orbit coupling is left out, which can move the gradients at and beside Hf and Bi. In our tests it moved some heavy elements' by next to nothing, and Bi's in Bi₂Se₃ by over half."], "caution": "Some of these results are doubtful; see the notes after them.", "structure": {"cell": {"a": 3.414, "c": 13.181}, "sites": [["Hf", "2g", 0, 0, 0.3672], ["Hf", "2h", "1/3", "2/3", 0.1832], ["C", "2i", "2/3", "1/3", 0.2713], ["Bi", "1a", 0, 0, 0], ["P", "1d", "1/3", "2/3", 0.5]], "relaxed_in": "r²SCAN", "starting_structure": "a calculated one from the Open Quantum Materials Database"}, "values": {"sites": {"Hf1": {"Vzz_1e21_V_per_m2": -3.99, "asymmetry": 0.0, "isotope": "177Hf", "quadrupole_coupling_size_MHz": 325, "highest_NQR_line_MHz": 69.7}, "Hf2": {"Vzz_1e21_V_per_m2": 10.0, "asymmetry": 0.0, "isotope": "177Hf", "quadrupole_coupling_size_MHz": 816, "highest_NQR_line_MHz": 175}, "C": {"Vzz_1e21_V_per_m2": 0.21, "asymmetry": 0.0}, "Bi": {"Vzz_1e21_V_per_m2": -50.4, "asymmetry": 0.0, "Vzz_axis": "along c", "isotope": "209Bi", "quadrupole_coupling_size_MHz": 514, "highest_NQR_line_MHz": 85.7}, "P": {"Vzz_1e21_V_per_m2": -0.18, "asymmetry": 0.0}}}, "ground_state": {"method": "r²SCAN", "program": "dft", "energy_above_hull_meV_per_atom": 55, "magnetic_order": "none"}, "notes_on_the_results": {"notes": ["By Löwdin's projections, Bi's p orbital along the axis of Vzz holds 1.32 electrons, and the two across it 1.07 each on average. These counts move charge from anions to cations, so they compare only between sites with like neighbours, and to about 0.03 electron. In our tests such counts followed large changes of a gradient, but not always those of about 10%.", "At Hf1, Hf2, C and P, a coarser mesh of k-points may change the gradient by up to a quarter, or by 0.04 × 10²¹ V/m² where it is small."]}, "run_times": {"this_property": ["r²SCAN single point with electric field gradients (8 atoms, 4,032 k-points, 800 eV cutoff): 71 s on 16 vCPUs (AMD EPYC).", "r²SCAN single point with electric field gradients (8 atoms, 1,805 k-points, 800 eV cutoff): 1.7 min on 4 vCPUs (AMD EPYC).", "r²SCAN single point (8 atoms, 900 k-points): 44 s on 4 vCPUs (AMD EPYC).", "Together these used 29 vCPU-minutes."]}}